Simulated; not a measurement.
{"material": "Ca on GaSb(110)", "family": "semiconductors under one contact", "design": {"semiconductor": "GaSb", "face": "(110)", "contact": "Ca"}, "name": "Ca on GaSb(110)", "semiconductor": "GaSb", "semiconductor_face": "(110)", "contact": "Ca", "contact_structure": "fcc", "contact_space_group": "Fm-3m", "spin": "none, so any magnetic order is left out", "terminating_element": null, "segregated_element": null, "method": "Periodic cells of alternating semiconductor and contact, each with two interfaces and its own orientation of the contact, which takes the strain. The learned potential PET-MAD chose each cell's endings and arrangement. Our DFT code then relaxed all but the semiconductor's middle in r²SCAN (PAW, 480 eV). A barrier joins r²SCAN's Fermi level to the bulk's HSE06 band edges through the electrostatic potential in that middle, with spin–orbit coupling in the valence edge. It and the interface energy are means of the cell's two interfaces. The interface energy is against the bulk semiconductor and the strained contact, whose strain energy is the learned potential's, at the chemical potentials given, which are in the middle of any range that is left free, and against the pure element for any added atoms. That with no reservoir has each cell at the potentials that favour it least, of those that the two crystals allow. A relaxation has settled once its forces are under 0.12 eV/Å and the next step promises under 0.03 eV, or once they are under 0.35 eV/Å and two steps have gained under 0.03 eV.", "check_against_measurements": {"summary": "The calculated electron barriers were compared with 84 published values, for cleanly laid metals and a few silicides on 16 semiconductors, and their difference between two semiconductors under one contact was 0.42 eV off (root mean square), or 0.38 eV without two partly finished cases. Diamond, SiC, GaN and ZnO were then set aside, as their barriers had been 0.6 to 1.2 eV off in separate checks of changing the contact, and on the other eleven it was 0.30 eV off, against 0.58 eV for predicting none, with barriers that were 0.16 eV too low on average, and nearly 0.4 eV on ZnS, ZnTe and CdTe. The difference between two contacts on one III–V crystal was worse than predicting none, and so was that between two nitrides or other such compounds on Si or Ge. On Ge, counting a later comparison, six of the seven contacts that were calculated under 0.35 eV measure 0.49 to 0.60. The ordered alloys, InAs, GaSb, AlSb, AlP, BP, BAs, BeTe, CdSe, the polar faces of CdS, compound contacts on any of these but Si and Ge, hole barriers, interface energies and the effect of changing the face are unchecked.", "properties": {"electron barrier": {"bar": "missed, with an error in a change of 0.42 eV, against a bar of 0.40 and 1.50 for predicting no change, once two partly finished cases are counted", "least_change_taken_as_resolved": "0.45 eV"}}, "failed": {"a barrier's change between two contacts on one III–V crystal": "an error in a change of 0.22 eV, against a bar of 0.40 and 0.17 for predicting no change", "a barrier's change between two nitrides or other such compounds on Si or Ge": "an error in a change of 0.36 eV, against a bar of 0.40 and 0.26 for predicting no change"}}, "notes": ["every interface is clean and at 0 K; the search lets the outer 3 to 4 Å of each crystal mix, which for a reactive metal can take up most or all of the contact, as that may be only 11 Å thick", "the search is short and can miss the lowest arrangement, and the barriers have no image lowering or band bending", "the k-mesh is shifted to leave out the zone's centre, so states at a band's very edge aren't sampled; a negative barrier means that the Fermi level lies in the band, and its size is rough", "VASP supplied the band edges' small steps from the k-mesh to the true extrema, and the spin–orbit shift"], "caution": "Some of these results are doubtful; see the notes after them.", "electron_barrier_eV": 0.35, "hole_barrier_eV": 0.19, "hse06_band_gap_eV": 0.54, "interface_energy_J_per_m2": -2.7, "interface_energy_with_no_reservoir_J_per_m2": -2.56, "values_are": "means over the cells", "cells_without_a_result": 0, "barrier_standard_error_eV": 0.34, "barrier_standard_error_is": "from the difference between a cell's two interfaces", "chemical_potentials_against_the_elements_eV": {"Ga": -0.23, "Sb": -0.23, "Ca": 0.0}, "cells": [{"contact_face": "(110)", "contact_strains_percent": [-4.6, -4.6], "area_angstrom2": 79.8, "formula": "Ca28Ga34Sb40", "electron_barrier_eV": 0.35, "hole_barrier_eV": 0.19, "interface_energy_J_per_m2": -2.7, "rough_electron_barriers_at_the_semiconductors_upper_and_lower_faces_from_the_field_in_its_middle_eV": [0.69, 0.01], "k_mesh": [4, 4, 1], "largest_force_eV_per_angstrom": 0.099, "relaxation_settled": true, "thickest_mixed_layer_angstrom": 7.2, "contact_atoms": 28, "contact_atoms_over_3.6_angstrom_from_the_semiconductors": 0, "structure_from_the_learned_potential": {"lattice_angstrom": [[4.336, 6.132, 0.0], [-8.672, 6.132, 0.0], [-2.235, -1.789, 39.13]], "species": ["Sb", "Ca", "Ca", "Ca", "Ga", "Sb", "Sb", "Sb", "Ca", "Ca", "Ga", "Ca", "Sb", "Ca", "Ca", "Ga", "Sb", "Ga", "Sb", "Sb", "Ga", "Sb", "Sb", "Ga", "Ga", "Sb", "Ga", "Sb", "Sb", "Sb", "Ga", "Ga", "Ga", "Sb", "Sb", "Sb", "Ga", "Ga", "Ga", "Sb", "Sb", "Sb", "Ga", "Ga", "Ga", "Sb", "Sb", "Sb", "Ga", "Ga", "Ga", "Sb", "Sb", "Sb", "Ga", "Ga", "Ga", "Sb", "Sb", "Sb", "Ga", "Ga", "Ga", "Ga", "Sb", "Sb", "Ga", "Sb", "Ga", "Sb", "Ga", "Ga", "Sb", "Ga", "Sb", "Ca", "Ca", "Ca", "Sb", "Ca", "Sb", "Ca", "Ga", "Ca", "Sb", "Sb", "Ca", "Ca", "Ga", "Ca", "Ca", "Ca", "Ca", "Sb", "Ca", "Ca", "Ca", "Ca", "Ca", "Ca", "Ca", "Ca"], "cartesian_positions_angstrom": [[-6.487, 8.11, -18.233], [-7.078, 7.584, -15.098], [-1.45, 6.605, -15.276], [-3.23, 3.102, -14.743], [-1.859, 9.585, -14.566], [-4.383, 6.113, -14.437], [-4.246, 10.979, -14.435], [-0.175, 3.886, -14.344], [1.929, 4.996, -12.22], [-4.216, 8.428, -12.235], [-1.378, 8.15, -12.374], [-6.296, 5.267, -12.051], [1.253, 8.029, -11.938], [-2.135, 5.198, -11.966], [-0.108, 1.811, -11.624], [-6.388, 8.932, -10.006], [-4.344, 10.9, -9.947], [-2.022, 9.189, -9.969], [-0.007, 4.457, -9.765], [-4.321, 4.882, -9.684], [-2.37, 3.073, -9.584], [-2.139, 7.736, -7.678], [-6.492, 7.716, -7.618], [-0.045, 6.073, -7.61], [-4.299, 12.244, -7.61], [2.136, 7.579, -7.545], [-4.324, 6.245, -7.477], [-4.336, 4.599, -5.42], [-4.336, 10.731, -5.42], [0.0, 4.599, -5.42], [-2.168, 9.198, -5.42], [-6.504, 9.198, -5.42], [-2.168, 3.066, -5.42], [-2.168, 7.665, -3.252], [-6.504, 7.665, -3.252], [-2.168, 1.533, -3.252], [-4.336, 6.132, -3.252], [-4.336, 12.264, -3.252], [0.0, 6.132, -3.252], [-4.336, 4.599, -1.084], [-4.336, 10.731, -1.084], [0.0, 4.599, -1.084], [-2.168, 9.198, -1.084], [-6.504, 9.198, -1.084], [-2.168, 3.066, -1.084], [-2.168, 7.665, 1.084], [-6.504, 7.665, 1.084], [-2.168, 1.533, 1.084], [-4.336, 6.132, 1.084], [4.336, 6.132, 1.084], [0.0, 6.132, 1.084], [-4.336, 4.599, 3.252], [-4.336, 10.731, 3.252], [0.0, 4.599, 3.252], [-2.168, 9.198, 3.252], [-6.504, 9.198, 3.252], [-2.168, 3.066, 3.252], [-2.168, 7.665, 5.42], [-6.504, 7.665, 5.42], [-2.168, 1.533, 5.42], [-4.336, 6.132, 5.42], [4.336, 6.132, 5.42], [0.0, 6.132, 5.42], [2.148, 3.13, 7.446], [-4.336, 10.749, 7.564], [-4.305, 4.617, 7.658], [-2.175, 3.026, 7.648], [-0.04, 4.661, 7.665], [-2.145, 9.196, 7.637], [-6.442, 7.611, 9.484], [-8.623, 6.175, 9.766], [-4.224, 6.17, 9.88], [-2.163, 1.659, 9.934], [-0.183, 6.104, 10.049], [-2.246, 7.917, 9.942], [2.23, 4.43, 10.391], [-6.965, 6.009, 12.182], [-1.137, 3.933, 12.286], [-3.988, 5.234, 12.461], [-0.086, 8.237, 12.205], [1.776, 2.884, 12.992], [-3.869, 8.137, 13.887], [-0.909, 7.228, 15.032], [1.887, 5.366, 14.635], [-3.744, 11.137, 14.896], [1.74, 8.485, 15.055], [-5.255, 4.142, 15.323], [0.442, 1.819, 15.415], [-2.196, 7.894, 17.433], [-5.151, 7.382, 18.327], [-1.885, 4.937, 16.585], [-3.913, 10.701, 17.886], [0.793, 6.926, 17.701], [1.559, 3.824, 17.542], [-0.46, 9.842, 19.369], [3.555, 8.838, 19.285], [-2.07, 6.204, 20.36], [2.137, 4.178, 20.546], [1.229, 7.588, 21.701], [-3.225, 9.387, 21.879], [-0.328, 3.72, 23.022], [-6.012, 6.9, 22.256]]}, "structure_relaxed_in_r2scan": {"lattice_angstrom": [[4.336, 6.132, 0.0], [-8.672, 6.132, 0.0], [-2.334, -1.771, 39.212]], "species": ["Sb", "Ca", "Ca", "Ca", "Ga", "Sb", "Sb", "Sb", "Ca", "Ca", "Ga", "Ca", "Sb", "Ca", "Ca", "Ga", "Sb", "Ga", "Sb", "Sb", "Ga", "Sb", "Sb", "Ga", "Ga", "Sb", "Ga", "Sb", "Sb", "Sb", "Ga", "Ga", "Ga", "Sb", "Sb", "Sb", "Ga", "Ga", "Ga", "Sb", "Sb", "Sb", "Ga", "Ga", "Ga", "Sb", "Sb", "Sb", "Ga", "Ga", "Ga", "Sb", "Sb", "Sb", "Ga", "Ga", "Ga", "Sb", "Sb", "Sb", "Ga", "Ga", "Ga", "Ga", "Sb", "Sb", "Ga", "Sb", "Ga", "Sb", "Ga", "Ga", "Sb", "Ga", "Sb", "Ca", "Ca", "Ca", "Sb", "Ca", "Sb", "Ca", "Ga", "Ca", "Sb", "Sb", "Ca", "Ca", "Ga", "Ca", "Ca", "Ca", "Ca", "Sb", "Ca", "Ca", "Ca", "Ca", "Ca", "Ca", "Ca", "Ca"], "cartesian_positions_angstrom": [[-6.43, 8.146, -18.179], [-7.119, 7.508, -15.135], [-1.442, 6.585, -15.322], [-3.235, 3.085, -14.817], [-1.851, 9.69, -14.582], [-4.413, 6.084, -14.404], [-4.296, 10.949, -14.3], [-0.156, 3.86, -14.355], [1.884, 5.009, -12.222], [-4.201, 8.421, -12.226], [-1.361, 8.167, -12.409], [-6.315, 5.276, -12.012], [1.235, 8.053, -11.941], [-2.128, 5.189, -12.013], [-0.151, 1.81, -11.662], [-6.409, 8.928, -10.002], [-4.357, 10.91, -9.948], [-2.015, 9.156, -9.981], [-0.012, 4.46, -9.769], [-4.32, 4.861, -9.683], [-2.362, 3.065, -9.581], [-2.141, 7.736, -7.673], [-6.499, 7.712, -7.613], [-0.048, 6.068, -7.605], [-4.304, 12.239, -7.606], [2.136, 7.58, -7.538], [-4.326, 6.237, -7.475], [-4.336, 4.599, -5.42], [-4.336, 10.731, -5.42], [0.0, 4.599, -5.42], [-2.168, 9.198, -5.42], [-6.504, 9.198, -5.42], [-2.168, 3.066, -5.42], [-2.168, 7.665, -3.252], [-6.504, 7.665, -3.252], [-2.168, 1.533, -3.252], [-4.336, 6.132, -3.252], [-4.336, 12.264, -3.252], [0.0, 6.132, -3.252], [-4.336, 4.599, -1.084], [-4.336, 10.731, -1.084], [0.0, 4.599, -1.084], [-2.168, 9.198, -1.084], [-6.504, 9.198, -1.084], [-2.168, 3.066, -1.084], [-2.168, 7.665, 1.084], [-6.504, 7.665, 1.084], [-2.168, 1.533, 1.084], [-4.336, 6.132, 1.084], [4.336, 6.132, 1.084], [0.0, 6.132, 1.084], [-4.336, 4.599, 3.252], [-4.336, 10.731, 3.252], [0.0, 4.599, 3.252], [-2.168, 9.198, 3.252], [-6.504, 9.198, 3.252], [-2.168, 3.066, 3.252], [-2.168, 7.665, 5.42], [-6.504, 7.665, 5.42], [-2.168, 1.533, 5.42], [-4.336, 6.132, 5.42], [4.336, 6.132, 5.42], [0.0, 6.132, 5.42], [2.148, 3.156, 7.432], [-4.324, 10.769, 7.566], [-4.304, 4.61, 7.639], [-2.178, 3.022, 7.644], [-0.052, 4.667, 7.652], [-2.151, 9.204, 7.63], [-6.464, 7.574, 9.443], [-8.639, 6.152, 9.8], [-4.235, 6.166, 9.852], [-2.177, 1.644, 9.916], [-0.203, 6.084, 10.036], [-2.247, 7.906, 9.93], [2.214, 4.391, 10.377], [-6.968, 6.005, 12.198], [-1.131, 3.889, 12.243], [-3.996, 5.207, 12.415], [-0.079, 8.22, 12.179], [1.807, 2.879, 12.98], [-3.823, 8.145, 13.774], [-0.886, 7.215, 15.027], [1.906, 5.342, 14.659], [-3.718, 11.129, 14.953], [1.748, 8.464, 15.045], [-5.223, 4.133, 15.269], [0.437, 1.821, 15.38], [-2.172, 7.809, 17.526], [-5.149, 7.326, 18.36], [-1.887, 4.923, 16.598], [-3.868, 10.627, 17.92], [0.781, 6.888, 17.69], [1.589, 3.75, 17.53], [-0.439, 9.807, 19.364], [3.545, 8.834, 19.268], [-2.081, 6.211, 20.365], [2.109, 4.248, 20.488], [1.187, 7.607, 21.736], [-3.185, 9.442, 21.872], [-0.367, 3.695, 23.057], [-6.031, 6.995, 22.302]]}}], "notes_on_the_results": {"notes": ["in cell 1 the two interfaces together are rich in the semiconductor's anions, as the search could choose among a face's endings and add atoms; a real contact with fewer to draw on could have another barrier", "in cell 1 none of the contact's atoms is clear of the semiconductor's, so the Fermi level is the reacted layer's, which needn't be a metal", "at electron barriers under 0.20 eV the Fermi level is inside r²SCAN's own conduction band, whose electrons may hold the barrier up", "at hole barriers under −0.07 eV the Fermi level is inside r²SCAN's own valence band, whose holes may hold the barrier up", "in its cell the two crystals have mixed, so the interface isn't abrupt: the barrier there is that of the mixed layer found, and not of the contact's own crystal and face, and the interface energy includes the heat of that reaction, as far as this thin cell and short search let it go", "the search could add or remove atoms at the chemical potentials given, as if from a reservoir, and the interface energy includes what that gained; had the two crystals been their only source, with pure elements left over, the same cells would give −2.56 J/m², or less if those elements reacted in turn", "in cell 1 the thin contact has sheared, changed its structure or lost its order, as most atoms in its middle have left its crystal's sites, and the interface energy includes what that gained", "the calculated gap is 0.2 to 0.4 eV narrower than the measured one"]}, "run_times": ["structure search with the learned potential PET-MAD, 2 runs (102 to 137 atoms): 659 to 746 s each on 16 vCPUs (AMD EPYC).", "r²SCAN relaxation in our DFT code (102 atoms): 136 s on 16 vCPUs (Intel Xeon).", "r²SCAN single point in our DFT code (102 atoms): 1,193 s on 16 vCPUs (Intel Xeon)."]}